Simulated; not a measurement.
{"formula": "Ti4AlSn", "space_group": "C2/m", "property": "optical response and colour of a metal", "method": {"name": "r²SCAN", "program": "dft", "known_error": "In our tests on 21 metals, its reflectance near 633 nm missed the measured one by 4 percentage points in the median, but by 19 to 28 in copper, TiN and AuAl₂, and in an earlier test by 38 in VN."}, "notes": ["The spectrum is that of independent particles, without local fields or spin–orbit coupling. The free electrons' damping isn't calculated, but taken as 0.1 eV. The transitions between bands are smeared by 0.1 eV, and their lifetimes, which would smooth peaks and dips, are left out.", "A reflectance is a flat surface's at normal incidence, and the colour is that of its mirror reflection in daylight. They and ε are means over polarisations. The film is free-standing and has that mean ε, and the sunlight is AM1.5G. The sphere is far smaller than the wavelength, and a value for a range is a mean over photon energy.", "The lowest plasmon is taken as the first energy at which ε₁ rises through zero with an ε₂ under 2, or under 5 if that zero is sharp. The strongest peak of energy loss can lie far higher. Over 8 eV ε₁ often grazes zero, so the plasmon can be many eV wide, and another zero could have counted. Its energy hasn't been tested against measurement."], "structure": {"cell": {"a": 9.911, "b": 3.099, "c": 7.336, "beta": 111.71}, "sites": [["Ti", "4i", 0.3312, 0, 0.6719], ["Ti", "4i", 0.3322, 0, 0.1599], ["Al", "2a", 0, 0, 0], ["Sn", "2c", 0, 0, 0.5]], "relaxed_in": "r²SCAN", "starting_structure": "a calculated one from the Alexandria database"}, "values": {"unscreened_plasma_energy_of_free_electrons_eV": 3.44, "least_unscreened_plasma_energy_over_polarisations_eV": 1.9, "polarisation_of_plasmon_and_onset": "in the direction in which the crystal conducts best", "lowest_plasmon_eV": 16.53, "interband_onset_eV": null, "reflectance_percent": {"450 nm": 52, "550 nm": 54, "633 nm": 54, "650 nm": 55}, "permittivity_at_633_nm": {"ε1": 2.4, "ε2": 23}, "interband_ε2": {"0.5 eV": 35, "0.75 eV": 32, "1 eV": 34, "1.25 eV": 32, "1.5 eV": 26, "2 eV": 23, "3 eV": 17, "5 eV": 8.4}, "colour_CIELAB": {"L*": 78, "a*": 0, "b*": 2, "C*": 2}, "sunlight_absorbed_by_an_opaque_piece_percent": 44, "daylight_through_a_10_nm_film_percent": 22, "width_of_hyperbolic_range_eV": 0.0, "absorption_of_a_small_sphere_in_water_um2_per_um3": {"400 to 700 nm": 13, "700 to 1350 nm": 4.5}, "mean_interband_ε2_from_800_to_2500_nm": 32}, "ground_state": {"method": "r²SCAN", "program": "dft", "energy_above_hull_meV_per_atom": 69, "magnetic_order": "none"}, "notes_on_the_results": {"notes": ["The free electrons' plasma energy is 3.44 eV (5.0 along b, 2.7 at 3° from c and 1.9 nearly perpendicular to the bc plane). The plasmon is given for light polarised in the direction in which the crystal conducts best. That polarisation's ε₁ first rises through zero at 0.78 eV, but with an ε₂ of 30 that is too damped to count as a plasmon. The lowest zero that is sharp, or has little loss, is the plasmon at 16.53 eV.", "For light polarised in the direction in which the crystal conducts best, the ε₂ of the transitions between bands is already over 1 at 0.3 eV, the lowest energy that is looked at, so no onset is given. A clear window, in which it stays under 1 just above the plasmon, is looked for only where the plasmon lies under 5 eV.", "At 633 nm, by axis, ε is −2.3 + 25i along b, 3.8 + 19i nearly perpendicular to the bc plane and 5.8 + 25i at 3° from c. Depending on the polarisation, the reflectance runs from 50 to 59%, a contrast of 9 points.", "The absorption of a small sphere of it in water has no strong, clear peak between 0.5 and 5 eV, but rises to 56 μm² per μm³ by 5 eV. The sphere's plasmon needs ε₁ near −3.5 and a small ε₂.", "From 1.24 eV to 3.16 eV, ε₁ is negative for one polarisation and positive for another, and that is the widest of several such stretches. But to count as hyperbolic it has to be larger in size than ε₂ in both, and no such range is 0.05 eV wide. Within that stretch it comes nearest at 2.64 eV, where ε is −4.9 + 15i along b and 6.1 + 19i perpendicular to the bc plane."]}, "run_times": {"this_property": ["r²SCAN single point with independent-particle optics (6 atoms, 675 k-points, 86 bands, k·p interpolation between the k-points): 2.1 min on 4 vCPUs (AMD EPYC)."]}}